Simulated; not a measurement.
{"formula": "Sr2NiZn3", "space_group": "Pmm2", "property": "relaxed structure and formation energy", "method": {"name": "r²SCAN", "program": "dft", "known_error": "On alloys and other crystals with few anions or none in our tests, it missed measured formation enthalpies by 0.05 eV per atom and volumes by 1.5% on average. Its competing phases and elements may have used any of our builds. Put on one zero, their energies agreed within 0.13 meV per atom in nine of ten, but about one magnetic run in fifty ended in another state."}, "notes": ["A learned potential took the relaxation's first steps, and DFT finished it. No distortion of lower symmetry was looked for, except any that an order of spins or orbitals brings, so the crystal may be unstable against one.", "The hull is built from a list of measured and predicted phases of these elements, in the same method. Most of those were relaxed by a learned potential and then loosely by DFT, which in a few left the potential's cell as it was.", "In our tests the cohesive energies of 22 transition metals missed by 0.4 eV per atom on average, and a compound carries its elements' errors in proportion.", "The states at the Fermi level are averaged over about 0.1 eV.", "A label such as Sr1 counts that element's sites, in the structure's order.", "The formation energy is relative to fcc Sr (ferromagnetic in r²SCAN, unlike the real metal; the moments lower that metal by about 8 meV per Sr atom), ferromagnetic fcc Ni and hcp Zn.", "Our list of phases has no other structure of this formula, so none was compared."], "structure": {"cell": {"a": 4.434, "b": 4.318, "c": 7.459}, "sites": [["Sr", "1a", 0, 0, 0], ["Sr", "1b", 0, 0.5, 0.4781], ["Ni", "1c", 0.5, 0, 0.3156], ["Zn", "1c", 0.5, 0, 0.6377], ["Zn", "1d", 0.5, 0.5, 0.167], ["Zn", "1d", 0.5, 0.5, 0.8208]], "relaxed_in": "r²SCAN", "before_relaxation": {"source": "a calculated one from the Alexandria database", "space_group": "Pmm2", "cell": {"a": 4.296, "b": 4.442, "c": 7.63}, "sites": [["Sr", "1a", 0, 0, 0], ["Sr", "1b", 0, 0.5, 0.4744], ["Ni", "1c", 0.5, 0, 0.3139], ["Zn", "1c", 0.5, 0, 0.6364], ["Zn", "1d", 0.5, 0.5, 0.1639], ["Zn", "1d", 0.5, 0.5, 0.818]]}}, "values": {"formation_energy_eV_per_atom": -0.174, "energy_above_hull_meV_per_atom": 59, "cohesive_energy_eV_per_atom": 2.28, "band_gap_eV": 0.0, "states_at_fermi_level_per_eV_per_atom": 0.56, "unenhanced_sommerfeld_coefficient_mJ_per_K2_per_mol_of_atoms": 1.32, "density_g_per_cm3": 5.0, "volume_Å3_per_atom": 23.8, "magnetic_order": "none", "dimensions_of_bonding": 3, "is_polar": true, "nearest_neighbours_Å": {"Ni–Zn": 2.4, "Zn–Zn": 2.55, "Sr–Zn": 3.21, "Sr–Ni": 3.23}, "neighbours": {"Sr1": "2 Ni at 3.23 Å and 10 Zn (4 at 3.34, 4 at 3.37 and 2 at 3.50 Å)", "Sr2": "8 Zn (2 at 3.21, 4 at 3.32 and 2 at 3.38 Å) and 4 Ni at 3.32 Å", "Ni": "3 Zn (1 at 2.40 and 2 at 2.43 Å) and 6 Sr (2 at 3.23 and 4 at 3.32 Å)", "Zn1": "1 Ni at 2.40 Å, 2 Zn at 2.55 Å and 6 Sr (4 at 3.32 and 2 at 3.50 Å)", "Zn2": "2 Ni at 2.43 Å, 1 Zn at 2.58 Å and 6 Sr (2 at 3.21 and 4 at 3.34 Å)", "Zn3": "3 Zn (2 at 2.55 and 1 at 2.58 Å) and 6 Sr (4 at 3.37 and 2 at 3.38 Å)"}, "lowest_mixture_of_other_formulas": [{"formula": "SrZn", "space_group": "Pnma", "share_of_atoms": 0.5, "formation_energy_eV_per_atom": -0.201, "structure_is_from": "the Materials Project"}, {"formula": "SrNi2Zn3", "space_group": "Cmcm", "share_of_atoms": 0.5, "formation_energy_eV_per_atom": -0.267, "structure_is_from": "OQMD"}], "energy_above_that_mixture_meV_per_atom": 59}, "notes_on_the_results": {"notes": ["No lower state came from starting with parallel or opposed spins."]}, "run_times": {"relaxation_and_ground_state": ["The learned potential PET-OMat, first guess at the structure, which DFT may not use (6 atoms): 7 s on 4 vCPUs (Intel Xeon).", "r²SCAN single point, 13 runs: from 11 s (6 atoms, 224 k-points, light settings) to 31 s (12 atoms, 112 k-points, spin-polarised, light settings) on 4 vCPUs (AMD EPYC), summing to 4.8 min.", "r²SCAN relaxation (6 atoms, 280 k-points, 6 steps): 30 s on 4 vCPUs (AMD EPYC).", "r²SCAN relaxation (6 atoms, 630 k-points, 5 steps): 18 s on 16 vCPUs (AMD EPYC).", "r²SCAN single point with band energies (6 atoms, 300 k-points, bands at 282 k-points): 13 s on 16 vCPUs (AMD EPYC).", "Together these used 30 vCPU-minutes."]}}